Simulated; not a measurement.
{"formula": "CaHfO3", "space_group": "R-3c", "property": "band gap under pressure", "method": {"name": "r²SCAN, from cells of slightly less and more volume with the shape and atoms relaxed, at 0 K", "program": "dft", "known_error": "In our tests of r²SCAN on nine mostly stiff crystals without moments, the gap's dE/d ln V was on average 1.0 eV from the measured one and its dE/dP 7 meV per GPa, though a soft crystal's error per GPa can be many times that."}, "notes": ["The slopes leave out spin–orbit coupling, which can change them.", "The remaining notes are on the crystal's structure and ground state.", "The gap in r²SCAN is typically 20 to 30% too narrow, by our tests."], "caution": "Some of these results are doubtful; see the notes after them.", "values": {"gap_slope_with_pressure_meV_per_GPa": 0.1, "gap_slope_with_log_volume_eV": -0.02, "least_direct_gap_slope_with_log_volume_eV": -0.02, "hydrostatic_bulk_modulus_GPa": 172}, "structure": {"cell": {"a": 5.673, "c": 13.911}, "sites": [["Ca", "6a", 0, 0, 0.25], ["Hf", "6b", 0, 0, 0], ["O", "18e", 0.4065, 0, 0.25]], "relaxed_in": "r²SCAN", "starting_structure": "a calculated one from the Open Quantum Materials Database"}, "ground_state": {"method": "r²SCAN", "program": "dft", "energy_above_hull_meV_per_atom": 32, "band_gap_eV": 4.81, "band_gap_with_spin_orbit_eV": 4.77, "magnetic_order": "none"}, "notes_on_the_results": {"notes": ["With 2% less and more volume (steps of 0.02 in ln V), and the shape and atoms relaxed, the pressure changes by +3.58 and −3.31 GPa, which is a bulk modulus of 172 GPa. Each 1% of volume changes a by 0.26% and c by 0.48%.", "The r²SCAN gap changes by −1 meV when squeezed and by −2 meV when stretched, so dE/d ln V is −0.02 eV and dE/dP is 0.1 meV per GPa. The two sides differ, so that slope is rough.", "The gap stays direct, so the least direct gap has nearly the same slope.", "A small strain leads to a lower energy, so the structure may be unstable, and these results are for it with its symmetry kept.", "A slope of under 1 eV in the volume is within the method's error, so even its sign is unsure.", "The remaining notes are on the crystal's structure and ground state.", "The crystal lies 32 meV per atom above another structure of this formula, one from the Materials Project in space group Pnma."]}, "run_times": {"this_property": ["r²SCAN relaxation in a fixed cell, 5 runs (10 atoms, 7×7×7 k-mesh): from 5 s (1 step) to 10 s (3 steps) on 16 vCPUs (AMD EPYC), summing to 44 s.", "r²SCAN single point with band energies, 3 runs (10 atoms, 4×4×4 k-mesh, bands at 35 k-points): 9 to 10 s each on 4 vCPUs (AMD EPYC), summing to 29 s.", "Together these used 14 vCPU-minutes."]}}